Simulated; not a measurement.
{"formula": "SrPd4Sn6", "space_group": "I-42m", "property": "optical response and colour of a metal", "method": {"name": "r²SCAN", "program": "dft", "known_error": "In our tests on 21 metals, its reflectance near 633 nm missed the measured one by 4 percentage points in the median, but by 19 to 28 in copper, TiN and AuAl₂, and in an earlier test by 38 in VN."}, "notes": ["The spectrum is that of independent particles, without local fields or spin–orbit coupling. The free electrons' damping isn't calculated, but taken as 0.1 eV. The transitions between bands are smeared by 0.1 eV, and their lifetimes, which would smooth peaks and dips, are left out.", "A reflectance is a flat surface's at normal incidence, and the colour is that of its mirror reflection in daylight. They and ε are means over polarisations. The film is free-standing and has that mean ε, and the sunlight is AM1.5G. The sphere is far smaller than the wavelength, and a value for a range is a mean over photon energy.", "The lowest plasmon is taken as the first energy at which ε₁ rises through zero with an ε₂ under 2, or under 5 if that zero is sharp. The strongest peak of energy loss can lie far higher. Over 8 eV ε₁ often grazes zero, so the plasmon can be many eV wide, and another zero could have counted. Its energy hasn't been tested against measurement."], "values": {"unscreened_plasma_energy_of_free_electrons_eV": 3.53, "polarisation_of_plasmon_and_onset": "none, as they are those of the mean ε", "lowest_plasmon_eV": 13.11, "interband_onset_eV": null, "reflectance_percent": {"450 nm": 60, "550 nm": 61, "633 nm": 62, "650 nm": 63}, "permittivity_at_633_nm": {"ε1": -6.9, "ε2": 23}, "interband_ε2": {"0.5 eV": 105, "0.75 eV": 56, "1 eV": 37, "1.25 eV": 26, "1.5 eV": 28, "2 eV": 22, "3 eV": 11, "5 eV": 6.1}, "plasmonic_quality_−ε1/ε2_at_633_nm": 0.3, "colour_CIELAB": {"L*": 82, "a*": 0, "b*": 1, "C*": 1}, "sunlight_absorbed_by_an_opaque_piece_percent": 36, "daylight_through_a_10_nm_film_percent": 21, "width_of_hyperbolic_range_eV": 0.0, "absorption_of_a_small_sphere_in_water_um2_per_um3": {"400 to 700 nm": 16, "700 to 1350 nm": 4.7}, "mean_interband_ε2_from_800_to_2500_nm": 45}, "structure": {"cell": {"a": 7.076, "c": 10.058}, "sites": [["Sr", "2a", 0, 0, 0], ["Pd", "8i", 0.1679, 0.1679, 0.4068], ["Sn", "4c", 0, 0.5, 0], ["Sn", "8i", 0.1929, 0.1929, 0.6881]], "relaxed_in": "r²SCAN", "starting_structure": "a calculated one from the Open Quantum Materials Database"}, "ground_state": {"method": "r²SCAN", "program": "dft", "energy_above_hull_meV_per_atom": 80, "magnetic_order": "none"}, "notes_on_the_results": {"notes": ["The free electrons' plasma energy is 3.53 eV (3.5 across c and 3.6 along c). The mean ε₁ first rises through zero at 1.45 eV, but with an ε₂ of 27 that is too damped to count as a plasmon. The lowest zero that is sharp, or has little loss, is the plasmon at 13.11 eV.", "The mean ε₂ of the transitions between bands is already over 1 at 0.3 eV, the lowest energy that is looked at, so no onset is given. A clear window, in which it stays under 1 just above the plasmon, is looked for only where the plasmon lies under 5 eV.", "At 633 nm, depending on the polarisation, it reflects 64% across c and 59% along c, a contrast of 5 points.", "The absorption of a small sphere of it in water has no strong, clear peak between 0.5 and 5 eV, but rises to 83 μm² per μm³ by 5 eV. The sphere's plasmon needs ε₁ near −3.5 and a small ε₂.", "From 1.23 eV to 1.55 eV, ε₁ is negative for one polarisation and positive for another. But to count as hyperbolic it has to be larger in size than ε₂ in both, and no such range is 0.05 eV wide. Within that stretch it comes nearest at 1.40 eV, where ε is −4.7 + 24i across c and 5.9 + 30i along c."]}, "run_times": {"this_property": ["r²SCAN single point with independent-particle optics (11 atoms, 6×6×6 k-mesh, 180 bands, k·p interpolation between the k-points): 2.0 min on 4 vCPUs (AMD EPYC)."]}}